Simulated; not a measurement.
{"step": "Ir(EtCp)(chd)* → Ir(cyclo[C(CHCH3)CHCHCHCH])(chd)* + H*", "abbreviations": {"EtCp": "ethylcyclopentadienyl, C7H9", "chd": "1,3-cyclohexadiene, C6H8"}, "face": "Ir(111)", "about": "Part of a network of reactions for the thermal atomic layer deposition of Ir on itself. The slab was cut from the crystal at rev-vdW-DF2's lattice (a = 3.859 Å), and is 11.1 Å thick, with its lowest 67% of atoms held. In rev-vdW-DF2's tests of this slab with Cl, CO and an adatom, a finer k-mesh than the energies' moved an energy of adsorption by up to 0.02 eV (1.0%), a wider cell (where the site was the same) by 0.05 eV (2.3%), and more held layers by 0.06 eV (2.9%), where the percentages are of those energies' mean size.", "method": "Plane-wave PAW DFT in our DFT code. rev-vdW-DF2 made the structures and vibrations, from starts that learned potentials proposed, and r²SCAN+rVV10, optB88-vdW and RPBE are single points on those structures. optB88-vdW is close kin to rev-vdW-DF2, so their agreement shows little, and RPBE has no dispersion, so it binds large fragments too weakly. A star marks what is adsorbed. Each fragment is alone in its cell on a clean face, where a film that grows is crowded and rough. Energies are electronic, with no zero-point energy unless they say so. The slab is Ir150, with its lowest 100 atoms held, in a cell of 1.61 nm² by 32.5 Å, with a dipole correction. Its k-mesh is 2×2 shifted for structures and 3×3 shifted for energies, which are extrapolated from a Gaussian smearing of 0.2 eV. Each energy had a search for lower electronic states. rev-vdW-DF2's also tested for a magnet, and the other methods have spin only where it found one. Wavenumbers are with the slab held still, so by the reduced mass the stretch of a bond to one of its atoms is too low, by up to about half where that atom is much the lighter. Reactants and products are each at their lowest found, and apart, from runs that aren't among those timed here. For a metal complex that any cycle doses, a whole silane, H2, O2, O3 and N2O, that is only among the forms in which it lands from the gas. Free molecules and solids were relaxed in rev-vdW-DF2 too, in cells and meshes of their own, and each method has one cutoff for them and the slab. Atoms count as bonded within 1.22 times the sum of their covalent radii plus 0.1 Å, and hollows of different stacking aren't told apart.", "search": "The learned potential PET-MAD began 18 scans and 40 guesses with the bonds half made, and refined the lowest, which it also tried at 24 other places. Another learned potential climbed from 32 copies of the lowest tops. DFT tried 4 of the lowest paths, and a lower one may exist. Moves between sites and conformers are taken to be faster than the step. One calculator jumped between all these structures, which is the likely cause of any warning on its trajectory's energy.", "known_errors": ["Against 15 barriers of small molecules on Ru, Rh, Ir and NiAl, derived from measurements (three are those of functionals that match molecular beams, one of them RPBE), the mean absolute error was 0.41 eV (46% of the mean size) in rev-vdW-DF2, 0.50 (55%) in r²SCAN+rVV10, 0.35 (39%) in optB88-vdW and 0.16 (18%) in RPBE. On average rev-vdW-DF2 put the 7 from the gas 0.56 eV (77%) too low, the 5 splittings on the surface 0.29 eV (31%) too low and the 3 recombinations 0.28 eV (22%) too high. In rev-vdW-DF2, 29 differences between them of over 0.2 eV (0.87 on average) were 58% off, and 86% had the right sign. So rev-vdW-DF2 missed our pass mark (0.2 eV and 25%, with differences under 50% off and 85% right in sign). RPBE met it. Trends between faces are barely tested. No measured case had a halogen, a precursor or a large ligand, or was on Mo or a silicide.", "In all 26 whole reactions that were checked against tabulated enthalpies (of metal halides, carbonyls and RuO₄), all four methods put the way from the gaseous precursor to the film too far uphill, by a mean 1.6 to 1.9 eV a molecule (47% to 57% of the mean size). Their spread doesn't show this error, and how it's shared among the steps is unknown.", "A random 162 steps were searched again on PET-MAD alone, about three times as hard and from another seed. In rev-vdW-DF2 its top was over 0.1 eV lower (about 14% of a typical barrier) in 24, and that much higher in 11. Only 10 of the lower ones were converged saddles that lead to the products, and those were at most 0.5 eV lower.", "As a test of the program alone, VASP made r²SCAN+rVV10 single points on the same structures for 1099 steps of smaller fragments without spin. Its barriers differed from our DFT code's by a mean 0.004 eV (0.6% of their mean size), and by at most 0.03."], "outcome": "The top is a saddle that was converged on DFT's forces, with a negative curvature along its mode. DFT relaxations from its two sides gave the structures before and after it. Those could stop at 0.05 eV/Å, so either may be a shelf and no true minimum.", "top_above_the_reactants_eV": {"rev-vdW-DF2": 0.61, "r²SCAN+rVV10": 0.62, "optB88-vdW": 0.73, "RPBE": 0.77, "range": "0.16 eV, 23% of their mean size (0.12 eV without RPBE)"}, "top_above_the_free_molecule_eV": {"rev-vdW-DF2": -0.68, "r²SCAN+rVV10": -1.09, "optB88-vdW": -0.66, "RPBE": 1.32, "range": "2.41 eV, 257% of their mean size (0.43 eV without RPBE)", "signs": "differ, but only by RPBE's"}, "reaction_energy_eV": {"rev-vdW-DF2": -2.99, "r²SCAN+rVV10": -3.33, "optB88-vdW": -2.77, "RPBE": -1.42, "range": "1.91 eV, 73% of their mean size (0.56 eV without RPBE)", "signs": "agree"}, "rates": {"about": "By transition-state theory, at kT/h over the highest in free energy of the top and the two sides, with no tunnelling, diffusion or count of equivalent paths. Where two fragments meet, a constant is per site, and is to be multiplied by both coverages. The adsorbate's atoms vibrate harmonically on a rigid slab, with imaginary modes and those under 50 cm⁻¹ raised to that, which understates the entropy of what is loosely bound.", "°C": [200, 300, 400], "forward": {"rev-vdW-DF2_zero_point_change_to_the_top_eV": -0.11, "rev-vdW-DF2_prefactor_over_the_top_at_300_°C_per_s": "3.0e+13", "log10_rate_constant_per_s": {"rev-vdW-DF2": [8.1, 9.1, 9.9], "r²SCAN+rVV10": [7.9, 9.0, 9.8], "optB88-vdW": [6.8, 8.1, 9.0], "RPBE": [6.4, 7.7, 8.7], "range": [1.7, 1.4, 1.2], "range_without_RPBE": [1.3, 1.0, 0.9]}}, "backward": {"rev-vdW-DF2_zero_point_change_to_the_top_eV": 0.02, "rev-vdW-DF2_prefactor_over_the_top_at_300_°C_per_s": "2.0e+15", "log10_rate_constant_per_s": {"rev-vdW-DF2": [-23.4, -16.5, -11.7], "r²SCAN+rVV10": [-27.2, -19.7, -14.4], "optB88-vdW": [-22.3, -15.7, -11.0], "RPBE": [-8.3, -4.1, -1.1], "range": [18.9, 15.6, 13.3], "range_without_RPBE": [4.9, 4.0, 3.4]}}, "from_the_gas": {"about": "Of an ideal gas that is trapped at every collision, and then either leaves or takes this step, on 15 sites a nm².", "collisions_per_site_and_s_at_10_Pa": [4200.0, 3800.0, 3500.0], "log10_chance_per_collision": {"rev-vdW-DF2": [0.0, 0.0, -0.1], "r²SCAN+rVV10": [0.0, 0.0, 0.0], "optB88-vdW": [0.0, 0.0, -0.1], "RPBE": [-18.2, -15.8, -14.1], "range": [18.2, 15.8, 14.1], "range_without_RPBE": [0.0, 0.0, 0.1]}}}, "in_rev-vdW-DF2": {"apart": {"Ir(EtCp)(chd)*": "C to 1 Ir", "Ir(cyclo[C(CHCH3)CHCHCHCH])(chd)*": "Ir to 3 Ir; C to 1 Ir (×6)", "H*": "H to 1 Ir"}, "along_the_path": {"before": {"eV_against_the_top_on_the_structures_mesh": -0.49, "parting_C6–H8_Å": 1.14, "bonded": "no bond to the slab"}, "top": {"eV_against_the_top_on_the_structures_mesh": 0.0, "parting_C6–H8_Å": 1.44, "bonded": "C to 1 Ir (×2); H to 1 Ir"}, "after": {"eV_against_the_top_on_the_structures_mesh": -0.71, "parting_C6–H8_Å": 2.42, "bonded": "C to 1 Ir (×2); H to 3 Ir"}}, "at_the_top": {"bonds_to_the_slab_Å": {"C6–Ir(s)": [2.42], "H8–Ir(s)": [1.66], "C10–Ir(s)": [2.33]}, "own_bonds_Å": {"C2–C6": 1.52, "Ir1–C9": 2.25, "C6–C9": 1.48, "Ir1–C10": 2.43, "C9–C10": 1.48, "Ir1–C12": 2.27, "C10–C12": 1.46, "Ir1–C14": 2.18, "C12–C14": 1.43, "Ir1–C16": 2.25, "C9–C16": 1.44, "C14–C16": 1.45, "Ir1–C18": 2.14, "Ir1–C20": 2.12, "C18–C20": 1.44, "Ir1–C22": 2.12, "C20–C22": 1.45, "C22–C24": 1.51, "C24–C27": 1.54, "Ir1–C30": 2.17, "C18–C30": 1.44, "C27–C30": 1.52}, "bader_charge_e": 0.31, "bader_charges_e": {"Ir1": 0.49, "C2": 0.03, "C6": -0.06, "C9": -0.08, "C10": -0.14, "C12": -0.09, "C14": -0.1, "C16": -0.13, "C18": -0.1, "C20": -0.1, "C22": -0.06, "C24": 0.06, "C27": 0.06, "C30": -0.09}, "work_function_eV": {"clean": 5.75, "with_it": 4.16}, "d_band_centre_of_the_bonded_atoms_when_clean_eV": -2.13, "largest_move_of_a_slab_atom_Å": 0.13, "wavenumbers_cm-1": "763i 24 32 49 59 63 68 84 123 130 142 165 214 238 256 281 316 336 371 400 408 419 439 466 500 512 552 581 612 621 767 786 797 803 815 832 836 855 862 869 879 891 933 945 980 991 998 1001 1008 1023 1040 1042 1048 1095 1123 1125 1154 1167 1208 1225 1240 1257 1299 1306 1315 1336 1345 1354 1381 1395 1401 1410 1420 1426 1435 1449 1916 2908 2916 2921 2922 2960 2979 2982 3003 3036 3038 3064 3079 3096 3132 3141 3149", "structure_Å": "Ir1 0.00 0.00 4.59; C2 1.41 -3.22 3.17; H3 2.35 -2.87 2.71; H4 1.44 -3.00 4.25; H5 1.38 -4.31 3.03; C6 0.21 -2.55 2.54; H7 -0.73 -2.93 2.99; H8 -0.18 -3.46 1.51; C9 0.18 -1.08 2.61; C10 -1.01 -0.23 2.39; H11 -2.02 -0.59 2.58; C12 -0.60 1.13 2.71; H13 -1.27 1.99 2.76; C14 0.82 1.15 2.93; H15 1.43 2.04 3.06; C16 1.32 -0.20 2.78; H17 2.35 -0.51 2.89; C18 -1.11 -0.49 6.35; H19 -2.18 -0.70 6.28; C20 -0.62 0.86 6.43; H21 -1.29 1.72 6.46; C22 0.82 0.95 6.30; H23 1.22 1.96 6.13; C24 1.73 0.01 7.05; H25 2.74 0.07 6.61; H26 1.83 0.36 8.10; C27 1.19 -1.43 6.99; H28 1.93 -2.11 6.55; H29 0.98 -1.82 8.01; C30 -0.09 -1.48 6.17; H31 -0.44 -2.48 5.90; Ir(s) 0.24 -2.63 0.13; Ir(s) -1.16 -0.25 0.07"}}, "notes": ["Ir(EtCp)(chd)* is taken as it lands from the gas, with no full bond from its Ir to the slab. A form with one may be much lower, and may be the one in which it lands on another face.", "Whatever has over nine atoms other than H is in a wider cell than the rest. Each energy is taken against its own cell's clean slab.", "In RPBE the reactant lies above the free molecule at this structure, so that method's rates here mean little."], "doubts": ["Some of these results are doubtful; see the notes after them."], "notes_on_the_results": {"doubts": ["Ir(cyclo[C(CHCH3)CHCHCHCH])(chd)* has a ring that lies on the slab, and holds its Ir by only one carbon, so it's well on the way to splitting."]}, "run_times": ["a search for a fragment's poses with the learned potential PET-MAD (181 atoms): 1,815 s on 16 vCPUs (AMD EPYC).", "a search for a step's saddles with the learned potential PET-MAD (181 atoms): 2,364 s on 16 vCPUs (AMD EPYC).", "rev-vdW-DF2 search for a saddle and its ends in our DFT code, with the learned potential PET-MAD choosing the steps, 2 runs (181 atoms): 2,424 to 4,935 s each on 16 vCPUs (AMD EPYC).", "rev-vdW-DF2 relaxation of a slab in our DFT code (150 atoms): 177 s on 16 vCPUs (AMD EPYC).", "a run of our DFT code that needed more memory, 2 runs (150 to 181 atoms): 257 to 302 s each on 16 vCPUs (AMD EPYC).", "rev-vdW-DF2 single point on a slab in our DFT code, with a search for lower electronic states, 2 runs (150 to 181 atoms): 979 to 1,129 s each on 32 vCPUs (AMD EPYC).", "r²SCAN+rVV10 single point on a slab in our DFT code, with a search for lower electronic states, 2 runs (150 to 181 atoms): 796 to 1,381 s each on 16 vCPUs (AMD EPYC).", "optB88-vdW single point on a slab in our DFT code, with a search for lower electronic states, 2 runs (150 to 181 atoms): 234 to 428 s each on 16 vCPUs (AMD EPYC).", "RPBE single point on a slab in our DFT code, with a search for lower electronic states, 2 runs (150 to 181 atoms): 158 to 319 s each on 16 vCPUs (AMD EPYC).", "rev-vdW-DF2 single point on a slab in our DFT code, with a search for lower electronic states (150 atoms): 92 s on 16 vCPUs (AMD EPYC).", "searches for saddles and their ends with a learned potential, and not DFT (181 atoms): 18 s on one shared H100.", "rev-vdW-DF2 force constants of an adsorbate by finite differences in our DFT code, 6 runs (181 atoms): 2,510 to 3,923 s each on 16 vCPUs (AMD EPYC)."]}